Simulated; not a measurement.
{"step": "Ti(NH)Br3* + H* → Ti(NH)Br2* + HBr*", "face": "TiN(100)", "about": "Part of a network of reactions for the thermal atomic layer deposition of TiN on itself. The slab was cut from the crystal at rev-vdW-DF2's lattice (a = 4.230 Å), and is 6.4 Å thick, with its lowest 50% of atoms held and N and Ti outermost. In rev-vdW-DF2 it had the lowest surface energy of 6 endings with the film's own formula, of 6 low-index faces that aren't polar, each in its smallest cell. In rev-vdW-DF2's tests of this slab with Cl, CO and an adatom, a finer k-mesh than the energies' moved an energy of adsorption by up to 0.03 eV (1.4%), a wider cell (where the site was the same) by 0.010 eV (0.5%), and more held layers by 0.12 eV (6.2%), where the percentages are of those energies' mean size. Its low work function can bring the program's warning of density in the vacuum, but 7.5 Å more vacuum moved the energies of NH₃, NH₂ and Br by under 0.001 eV (0.1% of their binding). Vibrations are taken on a rigid slab, so by the reduced mass the stretch of a bond to one of its N, other than H's, can be a quarter or more too low.", "method": "Plane-wave PAW DFT in our DFT code. rev-vdW-DF2 made the structures and vibrations, from starts that learned potentials proposed, and r²SCAN+rVV10, optB88-vdW and RPBE are single points on those structures. optB88-vdW is close kin to rev-vdW-DF2, so their agreement shows little, and RPBE has no dispersion, so it binds large fragments too weakly. A star marks what is adsorbed. Each fragment is alone in its cell on a clean face, where a film that grows is crowded and rough. Energies are electronic, with no zero-point energy unless they say so. The slab is Ti48N48, with its lowest 48 atoms held, in a cell of 1.07 nm² by 25 Å, with a dipole correction. Its k-mesh is 2×2 shifted for structures and 3×3 for energies, which are extrapolated from a Gaussian smearing of 0.2 eV. Each energy had a search for lower electronic states. rev-vdW-DF2's also tested for a magnet, and the other methods have spin only where it found one. Wavenumbers are with the slab held still, so by the reduced mass the stretch of a bond to one of its atoms is too low, by up to about half where that atom is much the lighter. Reactants and products are each at their lowest found, and apart, from runs that aren't among those timed here. Atoms count as bonded within 1.22 times the sum of their covalent radii plus 0.1 Å, and hollows of different stacking aren't told apart.", "search": "The learned potential PET-MAD began 36 scans and 80 guesses with the bonds half made, and refined the lowest, which it also tried at 24 other places. Another learned potential climbed from 32 copies of the lowest tops. DFT tried 2 of the lowest paths, and a lower one may exist. Moves between sites and conformers are taken to be faster than the step. One calculator jumped between all these structures, which is the likely cause of any warning on its trajectory's energy.", "known_errors": ["Against 15 barriers of small molecules on Ru, Rh, Ir and NiAl, derived from measurements (three are those of functionals that match molecular beams, one of them RPBE), the mean absolute error was 0.41 eV (46% of the mean size) in rev-vdW-DF2, 0.50 (55%) in r²SCAN+rVV10, 0.35 (39%) in optB88-vdW and 0.16 (18%) in RPBE. On average rev-vdW-DF2 put the 7 from the gas 0.56 eV (77%) too low, the 5 splittings on the surface 0.29 eV (31%) too low and the 3 recombinations 0.28 eV (22%) too high. In rev-vdW-DF2, 29 differences between them of over 0.2 eV (0.87 on average) were 58% off, and 86% had the right sign. So rev-vdW-DF2 missed our pass mark (0.2 eV and 25%, with differences under 50% off and 85% right in sign). RPBE met it. Trends between faces are barely tested. No measured case had a halogen, a precursor or a large ligand, or was on Mo or a silicide.", "In all 26 whole reactions that were checked against tabulated enthalpies (of metal halides, carbonyls and RuO₄), all four methods put the way from the gaseous precursor to the film too far uphill, by a mean 1.6 to 1.9 eV a molecule (47% to 57% of the mean size). Their spread doesn't show this error, and how it's shared among the steps is unknown.", "A random 162 steps were searched again on PET-MAD alone, about three times as hard and from another seed. In rev-vdW-DF2 its top was over 0.1 eV lower (about 14% of a typical barrier) in 24, and that much higher in 11. Only 10 of the lower ones were converged saddles that lead to the products, and those were at most 0.5 eV lower.", "As a test of the program alone, VASP made r²SCAN+rVV10 single points on the same structures for 1099 steps of smaller fragments without spin. Its barriers differed from our DFT code's by a mean 0.004 eV (0.6% of their mean size), and by at most 0.03."], "outcome": "The top is a saddle that was converged on DFT's forces, with a negative curvature along its mode. DFT relaxations from its two sides gave the structures before and after it. Those could stop at 0.05 eV/Å, so either may be a shelf and no true minimum.", "top_above_the_reactants_eV": {"rev-vdW-DF2": 1.79, "r²SCAN+rVV10": 2.15, "optB88-vdW": 1.9, "RPBE": 1.82, "range": "0.36 eV, 19% of their mean size (0.36 eV without RPBE)"}, "rates": {"about": "By transition-state theory, at kT/h over the highest in free energy of the top and the two sides, with no tunnelling, diffusion or count of equivalent paths. Where two fragments meet, a constant is per site, and is to be multiplied by both coverages. The adsorbate's atoms vibrate harmonically on a rigid slab, with imaginary modes and those under 50 cm⁻¹ raised to that, which understates the entropy of what is loosely bound.", "°C": [200, 300, 400], "forward": {"rev-vdW-DF2_zero_point_change_to_the_top_eV": -0.05, "rev-vdW-DF2_prefactor_over_the_top_at_300_°C_per_s": "3.0e+13", "log10_rate_constant_per_s": {"rev-vdW-DF2": [-5.2, -1.8, 0.5], "r²SCAN+rVV10": [-9.0, -5.0, -2.2], "optB88-vdW": [-6.3, -2.8, -0.3], "RPBE": [-5.4, -2.1, 0.3], "range": [3.8, 3.2, 2.7], "range_without_RPBE": [3.8, 3.2, 2.7]}}}, "in_rev-vdW-DF2": {"apart": {"Ti(NH)Br3*": "Ti to 1 N and 4 Ti; Br to 1 Ti (×3); N to 1 Ti", "H*": "H to 1 Ti", "Ti(NH)Br2*": "Ti to 1 N and 4 Ti; Br to 1 Ti (×2); N to 1 Ti"}, "along_the_path": {"before": {"eV_against_the_top_on_the_structures_mesh": -1.2, "parting_Ti1–Br2_Å": 2.73, "forming_Br2–H7_Å": 3.15, "bonded": "Ti to 1 N and 4 Ti; Br to 1 Ti (×3); N to 1 Ti"}, "top": {"eV_against_the_top_on_the_structures_mesh": 0.0, "parting_Ti1–Br2_Å": 3.2, "forming_Br2–H7_Å": 1.52, "bonded": "Ti to 1 N and 4 Ti; Br to 1 Ti (×3); N to 1 Ti"}, "after": {"eV_against_the_top_on_the_structures_mesh": -0.1, "parting_Ti1–Br2_Å": 3.8, "forming_Br2–H7_Å": 1.45, "bonded": "Ti to 1 N and 4 Ti; Br to 1 Ti (×2); N to 1 Ti"}}, "at_the_top": {"bonds_to_the_slab_Å": {"Ti1–N(s)": [1.99], "Ti1–Ti(s)": [2.79, 3.08, 3.08, 3.29], "Br2–Ti(s)": [2.85], "Br3–Ti(s)": [2.77], "Br4–Ti(s)": [2.77], "N5–Ti(s)": [2.01]}, "own_bonds_Å": {"Ti1–Br3": 2.52, "Ti1–Br4": 2.52, "Ti1–N5": 1.81, "N5–H6": 1.02, "Br2–H7": 1.52}, "bader_charge_e": -0.69, "bader_charges_e": {"Ti1": 1.64, "Br2": -0.2, "Br3": -0.63, "Br4": -0.63, "N5": -1.25, "H6": 0.36, "H7": 0.04}, "work_function_eV": {"clean": 3.17, "with_it": 3.82}, "d_band_centre_of_the_bonded_atoms_when_clean_eV": 0.79, "largest_move_of_a_slab_atom_Å": 0.23, "wavenumbers_cm-1": "147i 39 65 72 79 84 97 101 128 157 168 204 236 300 324 397 436 561 729 1518 3403", "structure_Å": "Ti1 0.00 0.00 2.09; Br2 -3.09 -0.60 2.69; Br3 -0.82 2.30 2.72; Br4 0.12 -2.44 2.72; N5 1.78 0.36 2.07; H6 2.50 0.51 2.77; H7 -1.83 -0.36 3.53; Ti(s) 1.87 0.38 0.06; Ti(s) -2.42 -0.49 -0.08; Ti(s) 0.14 -2.21 -0.04; Ti(s) -0.72 2.10 -0.04; N(s) -0.27 -0.06 0.12"}}, "notes": ["HBr* has no energy, as it relaxed to Br* + H*."], "doubts": ["Some of these results are doubtful; see the notes after them."], "notes_on_the_results": {"doubts": ["No minimum was found for HBr on this face, so the barrier leaves out the products. With HBr as a gas they lie 2.03 eV above the reactants in rev-vdW-DF2, and 0.24 eV above this top, so freeing it takes at least that much more."]}, "run_times": ["a search for a fragment's poses with the learned potential PET-MAD (102 atoms): 652 s on 16 vCPUs (Intel Xeon).", "a search for a step's saddles with the learned potential PET-MAD (103 atoms): 3,306 s on 16 vCPUs (Intel Xeon).", "rev-vdW-DF2 search for a saddle and its ends in our DFT code, with the learned potential PET-MAD choosing the steps (103 atoms): 586 s on 16 vCPUs (AMD EPYC).", "rev-vdW-DF2 relaxation of a slab in our DFT code (96 atoms): 72 s on 16 vCPUs (Intel Xeon).", "rev-vdW-DF2 single point on a slab in our DFT code, with a search for lower electronic states, 3 runs (96 to 103 atoms): 53 to 966 s each on 16 vCPUs (AMD EPYC, Intel Xeon).", "r²SCAN+rVV10 single point on a slab in our DFT code, with a search for lower electronic states, 2 runs (96 to 103 atoms): 141 to 174 s each on 16 vCPUs (AMD EPYC).", "optB88-vdW single point on a slab in our DFT code, with a search for lower electronic states, 2 runs (96 to 103 atoms): 53 to 183 s each on 16 vCPUs (AMD EPYC, Intel Xeon).", "RPBE single point on a slab in our DFT code, with a search for lower electronic states, 2 runs (96 to 103 atoms): 55 to 125 s each on 16 vCPUs (AMD EPYC, Intel Xeon).", "searches for saddles and their ends with a learned potential, and not DFT (103 atoms): 19 s on one shared H100.", "rev-vdW-DF2 force constants of an adsorbate by finite differences in our DFT code, 2 runs (103 atoms): 448 to 484 s each on 16 vCPUs (AMD EPYC, Intel Xeon)."]}